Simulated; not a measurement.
{"formula": "(XeF2)(IF5)", "space_group": "I4/m", "property": "electric field gradients and quadrupole couplings", "method": {"name": "r²SCAN+rVV10", "program": "dft", "known_error": "In our tests on 74 crystals, 83 quadrupole couplings of various elements lay typically 10% from the measured ones, and within 25% four times in five, though small ones can be far off."}, "notes": ["The gradients are for atoms at rest. Vzz is the tensor's principal value of largest size. A coupling is the size of eQVzz/h, for the isotope's tabulated quadrupole moment Q (Stone, IAEA, INDC(NDS)-0833, 2021). A site's number counts its element's sites in the structure's order.", "Spin–orbit coupling is left out, which can move the gradients at and beside Xe and I. In our tests it moved some heavy elements' by next to nothing, and Bi's in Bi₂Se₃ by over half.", "The remaining notes are on the crystal's structure and ground state.", "In a crystal of molecules, the gap in r²SCAN+rVV10 was typically 35 to 45% narrower than by G₀W₀ in our tests."], "values": {"sites": {"Xe": {"Vzz_1e21_V_per_m2": 253, "asymmetry": 0.03, "isotope": "131Xe", "quadrupole_coupling_size_MHz": 697, "highest_NQR_line_MHz": 348}, "I": {"Vzz_1e21_V_per_m2": -48.0, "asymmetry": 0.0, "Vzz_axis": "along c (towards a neighbouring F)", "isotope": "127I", "quadrupole_coupling_size_MHz": 799, "highest_NQR_line_MHz": 240}, "F1": {"Vzz_1e21_V_per_m2": 23.6, "asymmetry": 0.0}, "F2": {"Vzz_1e21_V_per_m2": 22.9, "asymmetry": 0.02}, "F3": {"Vzz_1e21_V_per_m2": 17.7, "asymmetry": 0.03}}}, "structure": {"cell": {"a": 7.468, "c": 10.64}, "sites": [["Xe", "4c", 0, 0.5, 0], ["I", "4e", 0, 0, 0.2082], ["F", "4e", 0, 0, 0.3817], ["F", "8h", 0.1033, 0.2488, 0], ["F", "16i", 0.0643, 0.7573, 0.2387]], "relaxed_in": "r²SCAN+rVV10", "starting_structure": "a measured one from the Crystallography Open Database"}, "ground_state": {"method": "r²SCAN+rVV10", "program": "dft", "energy_above_hull_meV_per_atom": 0, "magnetic_order": "none"}, "notes_on_the_results": {"notes": ["By Löwdin's projections, I's p orbital along the axis of Vzz holds 0.98 electrons, and the two across it 0.70 each on average. These counts move charge from anions to cations, so they compare only between sites with like neighbours, and to about 0.03 electron. In our tests such counts followed large changes of a gradient, but not always those of about 10%.", "The remaining notes are on the crystal's structure and ground state.", "Its volume ends 7% smaller than in the measured structure from which it began. The calculation leaves out thermal and zero-point expansion."]}, "run_times": {"this_property": ["r²SCAN+rVV10 single point with electric field gradients (18 atoms, 5×5×5 k-mesh): 12 s on 16 vCPUs (Intel Xeon).", "r²SCAN+rVV10 single point (18 atoms, 5×5×5 k-mesh): 15 s on 16 vCPUs (Intel Xeon).", "Together these used 7.2 vCPU-minutes."]}}